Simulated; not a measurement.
{"formula": "NaLa3GeS7", "space_group": "P6_3", "property": "spin–orbit splittings at the band edges", "method": {"name": "r²SCAN with spin–orbit coupling", "program": "dft", "known_error": "In our tests on 11 semiconductors with no atom heavier than tellurium, r²SCAN's split-off energies were typically 5% under the measured ones (in Carrier and Wei, arXiv:cond-mat/0403409), while its gaps are usually too narrow, and its spin splittings have had only one test against measurement (Sakano et al., arXiv:1205.3005)."}, "notes": ["The bands, and so the gap, were made self-consistent with spin–orbit coupling, with no atom moved.", "The remaining notes are on the crystal's structure and ground state.", "The gap in r²SCAN is typically 20 to 30% too narrow, by our tests."], "structure": {"cell": {"a": 10.472, "c": 5.888}, "sites": [["Na", "2a", 0, 0, 0], ["La", "6c", 0.1247, 0.3599, 0.2655], ["Ge", "2b", "1/3", "2/3", 0.8506], ["S", "2b", "1/3", "2/3", 0.4795], ["S", "6c", 0.0878, 0.2546, 0.7486], ["S", "6c", 0.1109, 0.5897, 0.0003]], "relaxed_in": "r²SCAN", "starting_structure": "a guess, made by putting other elements into another crystal's structure, and relaxing or resizing it with learned potentials"}, "values": {"r²SCAN_gap_without_the_coupling_eV": 2.42, "r²SCAN_gap_with_the_coupling_eV": 2.39, "valence_top_at": "Γ", "conduction_bottom_at": "K", "valence_split_off_energy_eV": 0.14, "valence_spin_splitting_meV": 0, "valence_spin_splitting_coefficient_α_eV_Å": 0.06, "conduction_spin_splitting_meV": 0}, "ground_state": {"method": "r²SCAN", "program": "dft", "energy_above_hull_meV_per_atom": 0, "magnetic_order": "none"}, "notes_on_the_results": {"notes": ["Without the coupling, the valence edge at Γ has three levels within 56 meV. With it, the second pair of levels there lies 45 meV lower than the first, and the third 169 meV lower. That fits one threefold level which the crystal field has split, with a split-off energy of 140 meV, though the levels' orbitals weren't examined.", "Without the coupling, the conduction edge isn't a threefold level that lies clear of the other bands, so it gets no split-off energy.", "Spins at the valence edge: the band's two branches lie within 1 meV of each other. Near Γ they part by 2αk, with a linear coefficient α of 0.06 eV Å in every direction. The spins point towards the point or away from it, in a radial pattern, one way where k lies along [0 0 1] and the other way where it lies across that. Their component along any one axis makes up at most 38% of their squared length, with each direction of k weighted by its splitting squared. Rashba's pattern makes up 8% of the spins' squared length, with the same weights.", "Spins at the conduction edge: the band's two branches lie within 1 meV of each other. The edge is a valley away from the k-points at which time reversal makes them meet, so it has no linear coefficient."]}, "run_times": {"this_property": ["r²SCAN+SOC single point with band energies (24 atoms, 36 k-points, with a search for the band edges over many further k-points): 3.8 min on 16 vCPUs (Intel Xeon)."]}}